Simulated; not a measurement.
{"formula": "CaLaRhAu", "space_group": "Amm2", "property": "plasma frequency and Fermi velocity", "method": {"name": "r²SCAN", "program": "The DFT code and BoltzTraP2 26.3.1", "known_error": "In our tests on 28 metals, its plasma frequencies missed the measured ones by 13% in the median and were mostly too high, most of all in the magnets Fe and FeSn, at 1.7 and 2.6 times the measured."}, "notes": ["BoltzTraP2 interpolated the bands from 342 irreducible k-points. The sums over the Fermi surface are at 300 K, without spin–orbit coupling. The plasma frequency is Drude's, unscreened. All electrons are taken to have one mean free path λ, which isn't calculated. Correlations that make electrons heavier are left out."], "values": {"plasma_frequency_eV": 3.66, "rms_fermi_velocity_1e5_m_per_s": 4.79, "resistivity_times_mean_free_path_1e-16_ohm_m2": 18.9, "lowest_plasma_frequency_eV": 3.43, "highest_plasma_frequency_eV": 3.98, "resistivity_times_mean_free_path_along_best_axis_1e-16_ohm_m2": 15.6, "resistivity_times_mean_free_path_along_worst_axis_1e-16_ohm_m2": 21.1}, "structure": {"cell": {"a": 4.226, "b": 4.009, "c": 11.547}, "sites": [["Ca", "2a", 0, 0, 0], ["La", "2b", 0.5, 0, 0.2797], ["Rh", "2a", 0, 0, 0.7302], ["Au", "2b", 0.5, 0, 0.5614]], "relaxed_in": "r²SCAN", "starting_structure": "a calculated one from the Alexandria database"}, "ground_state": {"method": "r²SCAN", "program": "dft", "energy_above_hull_meV_per_atom": 54, "magnetic_order": "none"}, "notes_on_the_results": {"notes": ["The plasma frequency is 3.98 eV along b, 3.56 along a and 3.43 along c, with a root mean square of 3.66. On their own k-mesh, these sums have 0.55 states per eV and atom at the Fermi level.", "The resistivity times λ is 15.6 × 10⁻¹⁶ Ω m² along b, 21.1 along a and 21.1 along c, with a harmonic mean of 18.9."]}, "run_times": {"this_property": ["r²SCAN single point with band energies, 3 runs (4 atoms, 480 k-points): from 20 s (bands at 342 k-points) to 27 s (bands at 320 k-points) on 4 vCPUs (AMD EPYC), summing to 68 s.", "BoltzTraP2, band interpolation and Boltzmann transport, 2 runs (4 atoms, 2 bands): 5 s (342 irreducible k-points) and 6 s (136 irreducible k-points) on 4 vCPUs (Intel Xeon).", "Together these used 5.3 vCPU-minutes."]}}